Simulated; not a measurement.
{"formula": "K4Sr2TiAs4", "space_group": "Cc", "property": "electric field gradients and quadrupole couplings", "method": {"name": "r²SCAN+rVV10", "program": "dft", "known_error": "In our tests on 74 crystals, 83 quadrupole couplings of various elements lay typically 10% from the measured ones, and within 25% four times in five, though small ones can be far off."}, "notes": ["The gradients are for atoms at rest. Vzz is the tensor's principal value of largest size. A coupling is the size of eQVzz/h, for the isotope's tabulated quadrupole moment Q (Stone, IAEA, INDC(NDS)-0833, 2021). A site's number counts its element's sites in the structure's order.", "The remaining notes are on the crystal's structure and ground state.", "The gap in r²SCAN+rVV10 is typically 20 to 30% too narrow, by our tests."], "caution": "Some of these results are doubtful; see the notes after them.", "structure": {"cell": {"a": 10.263, "b": 17.604, "c": 7.718, "beta": 93.61}, "sites": [["K", "4a", 0, 0.0699, 0], ["K", "4a", 0.0176, 0.2647, 0.8514], ["K", "4a", 0.0988, 0.4277, 0.5703], ["K", "4a", 0.3027, 0.3572, 0.0409], ["Sr", "4a", 0.103, 0.2332, 0.3435], ["Sr", "4a", 0.3079, 0.0262, 0.3572], ["Ti", "4a", 0.3054, 0.1649, 0.7442], ["As", "4a", 0.1129, 0.0964, 0.6098], ["As", "4a", 0.2942, 0.1574, 0.0667], ["As", "4a", 0.312, 0.2965, 0.6388], ["As", "4a", 0.5051, 0.0973, 0.6603]], "relaxed_in": "r²SCAN+rVV10", "starting_structure": "a guess, made by putting other elements into another crystal's structure, and relaxing or resizing it with learned potentials"}, "values": {"sites": {"K1": {"Vzz_1e21_V_per_m2": -2.1, "asymmetry": 0.95, "isotope": "39K", "quadrupole_coupling_size_MHz": 3.06, "highest_NQR_line_MHz": 1.74}, "K2": {"Vzz_1e21_V_per_m2": -2.22, "asymmetry": 0.62, "isotope": "39K", "quadrupole_coupling_size_MHz": 3.24, "highest_NQR_line_MHz": 1.72}, "K3": {"Vzz_1e21_V_per_m2": -2.5, "asymmetry": 0.89, "isotope": "39K", "quadrupole_coupling_size_MHz": 3.65, "highest_NQR_line_MHz": 2.05}, "K4": {"Vzz_1e21_V_per_m2": 2.16, "asymmetry": 0.83, "isotope": "39K", "quadrupole_coupling_size_MHz": 3.15, "highest_NQR_line_MHz": 1.75}, "Sr1": {"Vzz_1e21_V_per_m2": -5.53, "asymmetry": 0.78, "isotope": "87Sr", "quadrupole_coupling_size_MHz": 40.8, "highest_NQR_line_MHz": 6.46}, "Sr2": {"Vzz_1e21_V_per_m2": -4.56, "asymmetry": 0.15, "isotope": "87Sr", "quadrupole_coupling_size_MHz": 33.7, "highest_NQR_line_MHz": 5.6}, "Ti": {"Vzz_1e21_V_per_m2": -0.96, "asymmetry": 0.12, "isotope": "49Ti", "quadrupole_coupling_size_MHz": 5.75, "highest_NQR_line_MHz": 1.23}, "As1": {"Vzz_1e21_V_per_m2": -3.52, "asymmetry": 0.54, "Vzz_axis": "towards a neighbouring Ti", "isotope": "75As", "quadrupole_coupling_size_MHz": 26.5, "highest_NQR_line_MHz": 13.9}, "As2": {"Vzz_1e21_V_per_m2": -7.0, "asymmetry": 0.35, "Vzz_axis": "towards a neighbouring Ti", "isotope": "75As", "quadrupole_coupling_size_MHz": 52.7, "highest_NQR_line_MHz": 26.9}, "As3": {"Vzz_1e21_V_per_m2": -5.09, "asymmetry": 0.44, "Vzz_axis": "towards a neighbouring Ti", "isotope": "75As", "quadrupole_coupling_size_MHz": 38.3, "highest_NQR_line_MHz": 19.8}, "As4": {"Vzz_1e21_V_per_m2": -4.19, "asymmetry": 0.24, "Vzz_axis": "towards a neighbouring Ti", "isotope": "75As", "quadrupole_coupling_size_MHz": 31.5, "highest_NQR_line_MHz": 15.9}}}, "ground_state": {"method": "r²SCAN+rVV10", "program": "dft", "energy_above_hull_meV_per_atom": 0, "magnetic_order": "none"}, "notes_on_the_results": {"notes": ["By Löwdin's projections, As2's p orbital along the axis of Vzz holds 1.42 electrons, and the two across it 1.46 each on average; As3's p orbital along the axis of Vzz holds 1.44 electrons, and the two across it 1.49 each on average; As4's p orbital along the axis of Vzz holds 1.43 electrons, and the two across it 1.46 each on average. These counts move charge from anions to cations, so they compare only between sites with like neighbours, and to about 0.03 electron. In our tests an imbalance of under 0.2 electron followed the gradient poorly.", "Where the asymmetry is near 1, Vzz's sign and axis say little."]}, "run_times": {"this_property": ["r²SCAN+rVV10 single point with electric field gradients (22 atoms, 72 k-points): 49 s on 16 vCPUs (Intel Xeon).", "r²SCAN+rVV10 single point (22 atoms, 72 k-points): 2.1 min on 16 vCPUs (Intel Xeon).", "Together these used 46 vCPU-minutes."]}}